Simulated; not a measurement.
{"formula": "Zn2In2O5", "space_group": "P6_3/mmc", "property": "electronic permittivity and Born charges", "method": {"name": "HSE06 perturbation theory, with the ions held, on the structure from r²SCAN", "program": "dft", "known_error": "In our tests of HSE06 on 19 crystals without moments, the electronic permittivity was typically 2% from the measured one, and at worst 35% too low."}, "notes": ["The indices and the reflectance, at normal incidence, hold well below the gap and above the vibrations, and the polarisability is by Clausius and Mossotti's relation. A single permittivity is a mean over directions, and the single index and the reflectance follow from the mean electronic permittivity. The principal indices are listed lowest first, and the birefringence is their spread.", "Tensors have x along a and y in the plane of a and b, and a Born tensor is that of the atom at its site's listed position, with a row for each direction of the field. An element's sites are numbered in the structure's order.", "The structure's stability wasn't tested in HSE06.", "The remaining notes are on the crystal's structure and ground state.", "The gap of an oxide of Zn, Cd, In or tetravalent Sn in r²SCAN is often half the real one."], "caution": "Some of these results are doubtful; see the notes after them.", "structure": {"cell": {"a": 3.43, "c": 22.791}, "sites": [["Zn", "4f", "1/3", "2/3", 0.6307], ["In", "2a", 0, 0, 0], ["In", "2c", "1/3", "2/3", 0.25], ["O", "2d", "1/3", "2/3", 0.75], ["O", "4f", "1/3", "2/3", 0.1544], ["O", "4f", "1/3", "2/3", 0.5449]], "relaxed_in": "r²SCAN", "starting_structure": "a calculated one from the Materials Project"}, "values": {"electronic_permittivity": 3.95, "refractive_index": 1.99, "principal_refractive_indices": [1.961, 2.0, 2.0], "birefringence": 0.04, "reflectance_below_the_gap": 0.109, "electronic_polarisability_Å3_per_formula_unit": 13.7, "electronic_permittivity_tensor": [[4.0, 0, 0], [0, 4.0, 0], [0, 0, 3.84]], "born_charges_e": [{"site": "Zn", "mean": 2.21, "tensor": [[2.13, 0, 0], [0, 2.13, 0], [0, 0, 2.38]]}, {"site": "In1", "mean": 3.27, "tensor": [[3.67, 0, 0], [0, 3.67, 0], [0, 0, 2.46]]}, {"site": "In2", "mean": 3.04, "tensor": [[2.92, 0, 0], [0, 2.92, 0], [0, 0, 3.28]]}, {"site": "O1", "mean": -2.13, "tensor": [[-2.3, 0, 0], [0, -2.3, 0], [0, 0, -1.78]]}, {"site": "O2", "mean": -2.13, "tensor": [[-2.15, 0, 0], [0, -2.15, 0], [0, 0, -2.1]]}, {"site": "O3", "mean": -2.17, "tensor": [[-2.13, 0, 0], [0, -2.13, 0], [0, 0, -2.26]]}]}, "measured": ["Measured on Zn2In2O5 (phase not stated): refractive index 2.4 (film, approximate value)."], "ground_state": {"method": "r²SCAN", "program": "dft", "energy_above_hull_meV_per_atom": 97, "magnetic_order": "none"}, "notes_on_the_results": {"notes": ["Where the gap without exact exchange is narrow or closed, as it is here, HSE06's electronic permittivity can be far off.", "The remaining notes are on the crystal's structure and ground state.", "The crystal's relaxation began in space group P6_3mc with 18 atoms in the primitive cell, and ended within 0.03 Å of the higher symmetry of space group P6_3/mmc."]}, "run_times": {"this_property": ["HSE06 single point (18 atoms, 49 k-points): 21 s on 16 vCPUs (AMD EPYC).", "HSE06 DFPT permittivity and Born charges with their ground state (18 atoms, 49 k-points, 392-point k-mesh for the field's response in a reduced basis, 16-point k-mesh for the exact exchange in that response): 26 min on 32 vCPUs (AMD EPYC).", "Together these used 14 vCPU-hours."]}}